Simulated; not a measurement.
{"material": "amorphous Al₀.₆Mg₀.₄O₀.₉₅N₀.₂₄ on GaN", "family": "amorphous insulators on GaN and silicon carbide", "design": {"channel": "GaN", "host": "Al", "guest": "Mg", "share": 0.4, "nitrogen": 0.2}, "what": "one periodic stack of amorphous Al₀.₆Mg₀.₄O₀.₉₅N₀.₂₄ and GaN(0001), with two interfaces", "formula": "Al39Ga120Mg26H18N137O68", "method": "Quenched from the melt with the learned potential PET-MAD, and partly relaxed in r²SCAN with the channel's inner planes held. The barriers use this stack's line-up, HSE06 edges for the channel, and dielectric-dependent PBE0 edges for the vibrating glass. The channel is two mirrored halves, whose backs are capped with hydrogen and face each other across a gap.", "check_against_measurements": {"summary": "Barriers for holes were compared with 18 photoemission values from three groups, mostly of simple oxides on GaN. A change of insulator within one group's values was 0.63 eV off, against 1.03 eV for predicting no change, but among the metal oxides alone it was hardly better than predicting no change. Barriers for electrons failed the same check (1.6 eV off, no better than no change), and oxynitrides, the interface's own dipole and the other properties are unchecked.", "properties": {"barrier for holes": {"bar": "missed, with an error in a change of 0.63 eV, where 0.5 was allowed and predicting no change gives 1.03", "least_change_taken_as_resolved": "0.65 eV"}}, "failed": {"barrier for electrons": "an error in a change of 1.63 eV, against a bar of 0.50 and 1.60 for predicting no change"}}, "known_limit": "Against 12 measured cases on GaN and SiC, ten of this method's conduction edges were within about 0.8 eV, as often high as low. MgO's was about 3 eV too low, and that of an oxide of Al and Ti 1.5 eV too high. So a change in the barrier for electrons between insulators was no better than predicting none.", "caveats": ["By our own rule, a cell is partly crystallised if its cations' strongest Bragg peak is over half a perfect crystal's. Glassy ones have 0.15 to 0.4 of it, and some lie between.", "The hybrid's gaps of these glasses can miss those of real films by about 2 eV either way. Silica's is 9.9 eV against a measured 8.9 (Afanas'ev and Stesmans, 2000), and MgO's barriers on GaN are 2.3 eV for holes and 0.1 for electrons, against a measured 1.2 and 2.8 (Supardan and colleagues, 2019)."], "against_photoemission": "This very pair wasn't compared. In the check's Al₂O₃ on GaN, the insulator's conduction edge over the channel's valence edge is 0.13 eV above the median of 3 series of measurements (whose values span 0.8 eV), and the barrier for holes is within 0.1 eV of the median of 2 series of measurements (whose values span 0.8 eV). In the check's Al₀.₆₄Ti₀.₃₆O₁.₆₈ on GaN, the insulator's conduction edge over the channel's valence edge is 1.55 eV above one group's measured value, and the barrier for holes is 0.66 eV above one group's measured value. Nitrogen moves the valence edge, and this design may miss by another amount.", "quench_ps": 13.8, "partly_crystallised": false, "strongest_bragg_peak_of_the_cations": 0.223, "barriers_ev": {"electrons": 1.198, "holes": 0.932}, "r2scan_gap_at_one_k_point_ev": 1.523, "largest_force_left_ev_angstrom": 0.05, "structure_from_learned_potential": {"lattice_angstrom": [[9.567, 5.524, 0.0], [-9.567, 5.524, 0.0], [0.0, 0.0, 48.17]], "sites_fractional": [["Ga", 0.0031, 0.5103, 0.5817], ["Ga", 0.1735, 0.8373, 0.5827], ["Ga", 0.0037, 0.0041, 0.5746], ["Ga", 0.1673, 0.3375, 0.5791], ["Ga", 0.3401, 0.6696, 0.584], ["Ga", 0.3389, 0.1731, 0.5843], ["Ga", 0.5018, 0.5032, 0.5818], ["Ga", 0.672, 0.8429, 0.5851], ["Ga", 0.5055, 0.0077, 0.5826], ["Ga", 0.6703, 0.3402, 0.5847], ["Ga", 0.8352, 0.6749, 0.5813], ["Ga", 0.8338, 0.1729, 0.5795], ["N", 0.1739, 0.6714, 0.5695], ["N", 0.3362, 0.0053, 0.5696], ["N", 0.1713, 0.1707, 0.5686], ["N", 0.3364, 0.5034, 0.568], ["N", 0.5043, 0.8387, 0.5704], ["N", 0.5035, 0.338, 0.5693], ["N", 0.6664, 0.6741, 0.5696], ["N", 0.8363, 0.0044, 0.5686], ["N", 0.6678, 0.1737, 0.5679], ["N", 0.8355, 0.5065, 0.569], ["N", 0.0076, 0.839, 0.5683], ["N", 0.0016, 0.3416, 0.5682], ["Ga", 0.1682, 0.667, 0.5288], ["Ga", 0.334, 0.0009, 0.5291], ["Ga", 0.1698, 0.1687, 0.5275], ["Ga", 0.3348, 0.5017, 0.5281], ["Ga", 0.5003, 0.8339, 0.5294], ["Ga", 0.501, 0.3338, 0.529], ["Ga", 0.666, 0.6676, 0.5289], ["Ga", 0.8312, 0.9996, 0.5275], ["Ga", 0.6655, 0.1678, 0.5282], ["Ga", 0.8327, 0.4994, 0.5287], ["Ga", 0.0012, 0.8319, 0.5275], ["Ga", 1.0, 0.335, 0.5279], ["N", 0.0, 0.5, 0.5153], ["N", 0.1667, 0.8333, 0.5153], ["N", 0.0, 0.0, 0.5153], ["N", 0.1667, 0.3333, 0.5153], ["N", 0.3333, 0.6667, 0.5153], ["N", 0.3333, 0.1667, 0.5153], ["N", 0.5, 0.5, 0.5153], ["N", 0.6667, 0.8333, 0.5153], ["N", 0.5, 0.0, 0.5153], ["N", 0.6667, 0.3333, 0.5153], ["N", 0.8333, 0.6667, 0.5153], ["N", 0.8333, 0.1667, 0.5153], ["Ga", 0.0, 0.5, 0.4746], ["Ga", 0.1667, 0.8333, 0.4746], ["Ga", 0.0, 0.0, 0.4746], ["Ga", 0.1667, 0.3333, 0.4746], ["Ga", 0.3333, 0.6667, 0.4746], ["Ga", 0.3333, 0.1667, 0.4746], ["Ga", 0.5, 0.5, 0.4746], ["Ga", 0.6667, 0.8333, 0.4746], ["Ga", 0.5, 0.0, 0.4746], ["Ga", 0.6667, 0.3333, 0.4746], ["Ga", 0.8333, 0.6667, 0.4746], ["Ga", 0.8333, 0.1667, 0.4746], ["N", 0.1667, 0.6667, 0.4613], ["N", 0.3333, 1.0, 0.4613], ["N", 0.1667, 0.1667, 0.4613], ["N", 0.3333, 0.5, 0.4613], ["N", 0.5, 0.8333, 0.4613], ["N", 0.5, 0.3333, 0.4613], ["N", 0.6667, 0.6667, 0.4613], ["N", 0.8333, 1.0, 0.4613], ["N", 0.6667, 0.1667, 0.4613], ["N", 0.8333, 0.5, 0.4613], ["N", 0.0, 0.8333, 0.4613], ["N", 1.0, 0.3333, 0.4613], ["Ga", 0.1667, 0.6667, 0.4207], ["Ga", 0.3333, 1.0, 0.4207], ["Ga", 0.1667, 0.1667, 0.4207], ["Ga", 0.3333, 0.5, 0.4207], ["Ga", 0.5, 0.8333, 0.4207], ["Ga", 0.5, 0.3333, 0.4207], ["Ga", 0.6667, 0.6667, 0.4207], ["Ga", 0.8333, 1.0, 0.4207], ["Ga", 0.6667, 0.1667, 0.4207], ["Ga", 0.8333, 0.5, 0.4207], ["Ga", 0.0, 0.8333, 0.4207], ["Ga", 1.0, 0.3333, 0.4207], ["N", 0.0, 0.5, 0.4074], ["N", 0.1667, 0.8333, 0.4074], ["N", 0.0, 0.0, 0.4074], ["N", 0.1667, 0.3333, 0.4074], ["N", 0.3333, 0.6667, 0.4074], ["N", 0.3333, 0.1667, 0.4074], ["N", 0.5, 0.5, 0.4074], ["N", 0.6667, 0.8333, 0.4074], ["N", 0.5, 0.0, 0.4074], ["N", 0.6667, 0.3333, 0.4074], ["N", 0.8333, 0.6667, 0.4074], ["N", 0.8333, 0.1667, 0.4074], ["Ga", 0.0, 0.5, 0.3668], ["Ga", 0.1667, 0.8333, 0.3668], ["Ga", 0.0, 0.0, 0.3668], ["Ga", 0.1667, 0.3333, 0.3668], ["Ga", 0.3333, 0.6667, 0.3668], ["Ga", 0.3333, 0.1667, 0.3668], ["Ga", 0.5, 0.5, 0.3668], ["Ga", 0.6667, 0.8333, 0.3668], ["Ga", 0.5, 0.0, 0.3668], ["Ga", 0.6667, 0.3333, 0.3668], ["Ga", 0.8333, 0.6667, 0.3668], ["Ga", 0.8333, 0.1667, 0.3668], ["N", 0.1667, 0.6667, 0.3535], ["N", 0.3333, 1.0, 0.3535], ["N", 0.1667, 0.1667, 0.3535], ["N", 0.3333, 0.5, 0.3535], ["N", 0.5, 0.8333, 0.3535], ["N", 0.5, 0.3333, 0.3535], ["N", 0.6667, 0.6667, 0.3535], ["N", 0.8333, 1.0, 0.3535], ["N", 0.6667, 0.1667, 0.3535], ["N", 0.8333, 0.5, 0.3535], ["N", 0.0, 0.8333, 0.3535], ["N", 1.0, 0.3333, 0.3535], ["H", 0.3333, 1.0, 0.3323], ["H", 0.1667, 0.1667, 0.3323], ["H", 0.3333, 0.5, 0.3323], ["H", 0.5, 0.8333, 0.3323], ["H", 0.6667, 0.6667, 0.3323], ["H", 0.6667, 0.1667, 0.3323], ["H", 0.8333, 0.5, 0.3323], ["H", 0.0, 0.8333, 0.3323], ["H", 1.0, 0.3333, 0.3323], ["Ga", 0.9929, 0.4923, 0.0006], ["Ga", 0.1664, 0.8324, 0.0008], ["Ga", 0.9994, 0.0001, 0.0013], ["Ga", 0.164, 0.3328, 0.9994], ["Ga", 0.3284, 0.665, 0.997], ["Ga", 0.3298, 0.1666, 0.0008], ["Ga", 0.491, 0.5011, 0.9986], ["Ga", 0.6675, 0.8285, 0.999], ["Ga", 0.4955, 0.9958, 0.0015], ["Ga", 0.6632, 0.3266, 0.0019], ["Ga", 0.8308, 0.6603, 0.9986], ["Ga", 0.8291, 0.1583, 0.9998], ["N", 0.1615, 0.6608, 0.0125], ["N", 0.3309, 0.9986, 0.0144], ["N", 0.1632, 0.1675, 0.0144], ["N", 0.3258, 0.5006, 0.0134], ["N", 0.4976, 0.8275, 0.0116], ["N", 0.5, 0.3353, 0.0131], ["N", 0.6658, 0.6618, 0.0125], ["N", 0.83, 0.9954, 0.0139], ["N", 0.6649, 0.1616, 0.0141], ["N", 0.8296, 0.496, 0.0135], ["N", 0.9956, 0.8291, 0.0123], ["N", 0.9941, 0.3274, 0.013], ["Ga", 0.1669, 0.6657, 0.0534], ["Ga", 0.3331, 0.0002, 0.0544], ["Ga", 0.1665, 0.1674, 0.0543], ["Ga", 0.3324, 0.5003, 0.0535], ["Ga", 0.4995, 0.8315, 0.0532], ["Ga", 0.4998, 0.3342, 0.0537], ["Ga", 0.6666, 0.6657, 0.0533], ["Ga", 0.8327, 0.9994, 0.0541], ["Ga", 0.6669, 0.166, 0.0544], ["Ga", 0.8331, 0.5001, 0.0541], ["Ga", 0.9992, 0.8326, 0.0536], ["Ga", 0.9997, 0.3323, 0.0537], ["N", 0.0, 0.5, 0.0672], ["N", 0.1667, 0.8333, 0.0672], ["N", 0.0, 0.0, 0.0672], ["N", 0.1667, 0.3333, 0.0672], ["N", 0.3333, 0.6667, 0.0672], ["N", 0.3333, 0.1667, 0.0672], ["N", 0.5, 0.5, 0.0672], ["N", 0.6667, 0.8333, 0.0672], ["N", 0.5, 0.0, 0.0672], ["N", 0.6667, 0.3333, 0.0672], ["N", 0.8333, 0.6667, 0.0672], ["N", 0.8333, 0.1667, 0.0672], ["Ga", 0.0, 0.5, 0.1078], ["Ga", 0.1667, 0.8333, 0.1078], ["Ga", 0.0, 0.0, 0.1078], ["Ga", 0.1667, 0.3333, 0.1078], ["Ga", 0.3333, 0.6667, 0.1078], ["Ga", 0.3333, 0.1667, 0.1078], ["Ga", 0.5, 0.5, 0.1078], ["Ga", 0.6667, 0.8333, 0.1078], ["Ga", 0.5, 0.0, 0.1078], ["Ga", 0.6667, 0.3333, 0.1078], ["Ga", 0.8333, 0.6667, 0.1078], ["Ga", 0.8333, 0.1667, 0.1078], ["N", 0.1667, 0.6667, 0.1211], ["N", 0.3333, 1.0, 0.1211], ["N", 0.1667, 0.1667, 0.1211], ["N", 0.3333, 0.5, 0.1211], ["N", 0.5, 0.8333, 0.1211], ["N", 0.5, 0.3333, 0.1211], ["N", 0.6667, 0.6667, 0.1211], ["N", 0.8333, 1.0, 0.1211], ["N", 0.6667, 0.1667, 0.1211], ["N", 0.8333, 0.5, 0.1211], ["N", 0.0, 0.8333, 0.1211], ["N", 1.0, 0.3333, 0.1211], ["Ga", 0.1667, 0.6667, 0.1617], ["Ga", 0.3333, 1.0, 0.1617], ["Ga", 0.1667, 0.1667, 0.1617], ["Ga", 0.3333, 0.5, 0.1617], ["Ga", 0.5, 0.8333, 0.1617], ["Ga", 0.5, 0.3333, 0.1617], ["Ga", 0.6667, 0.6667, 0.1617], ["Ga", 0.8333, 1.0, 0.1617], ["Ga", 0.6667, 0.1667, 0.1617], ["Ga", 0.8333, 0.5, 0.1617], ["Ga", 0.0, 0.8333, 0.1617], ["Ga", 1.0, 0.3333, 0.1617], ["N", 0.0, 0.5, 0.175], ["N", 0.1667, 0.8333, 0.175], ["N", 0.0, 0.0, 0.175], ["N", 0.1667, 0.3333, 0.175], ["N", 0.3333, 0.6667, 0.175], ["N", 0.3333, 0.1667, 0.175], ["N", 0.5, 0.5, 0.175], ["N", 0.6667, 0.8333, 0.175], ["N", 0.5, 0.0, 0.175], ["N", 0.6667, 0.3333, 0.175], ["N", 0.8333, 0.6667, 0.175], ["N", 0.8333, 0.1667, 0.175], ["Ga", 0.0, 0.5, 0.2157], ["Ga", 0.1667, 0.8333, 0.2157], ["Ga", 0.0, 0.0, 0.2157], ["Ga", 0.1667, 0.3333, 0.2157], ["Ga", 0.3333, 0.6667, 0.2157], ["Ga", 0.3333, 0.1667, 0.2157], ["Ga", 0.5, 0.5, 0.2157], ["Ga", 0.6667, 0.8333, 0.2157], ["Ga", 0.5, 0.0, 0.2157], ["Ga", 0.6667, 0.3333, 0.2157], ["Ga", 0.8333, 0.6667, 0.2157], ["Ga", 0.8333, 0.1667, 0.2157], ["N", 0.1667, 0.6667, 0.229], ["N", 0.3333, 1.0, 0.229], ["N", 0.1667, 0.1667, 0.229], ["N", 0.3333, 0.5, 0.229], ["N", 0.5, 0.8333, 0.229], ["N", 0.5, 0.3333, 0.229], ["N", 0.6667, 0.6667, 0.229], ["N", 0.8333, 1.0, 0.229], ["N", 0.6667, 0.1667, 0.229], ["N", 0.8333, 0.5, 0.229], ["N", 0.0, 0.8333, 0.229], ["N", 1.0, 0.3333, 0.229], ["H", 0.3333, 1.0, 0.2501], ["H", 0.1667, 0.1667, 0.2501], ["H", 0.3333, 0.5, 0.2501], ["H", 0.5, 0.8333, 0.2501], ["H", 0.6667, 0.6667, 0.2501], ["H", 0.6667, 0.1667, 0.2501], ["H", 0.8333, 0.5, 0.2501], ["H", 0.0, 0.8333, 0.2501], ["H", 1.0, 0.3333, 0.2501], ["N", 0.4856, 0.0129, 0.8568], ["O", 0.1433, 0.1049, 0.6932], ["Al", 0.3981, 0.5413, 0.8345], ["Al", 0.1078, 0.6822, 0.6417], ["Al", 0.5513, 0.7821, 0.7065], ["O", 0.5236, 0.0362, 0.6204], ["O", 0.1304, 0.1874, 0.773], ["Al", 0.6037, 0.5216, 0.6936], ["O", 0.7674, 0.4073, 0.7652], ["Al", 0.8671, 0.706, 0.7921], ["Mg", 0.7702, 0.8278, 0.8795], ["O", 0.4361, 0.2791, 0.781], ["Mg", 0.0093, 0.6104, 0.6974], ["O", 0.8542, 0.6968, 0.6177], ["Al", 0.7994, 0.2828, 0.8967], ["O", 0.9617, 0.4663, 0.9607], ["O", 0.9781, 0.1269, 0.8246], ["O", 0.8706, 0.9659, 0.9118], ["O", 0.0324, 0.2004, 0.8755], ["Al", 0.8803, 0.1323, 0.8536], ["O", 0.2262, 0.0677, 0.8306], ["Al", 0.4913, 0.9783, 0.8948], ["Al", 0.0344, 0.5103, 0.897], ["Mg", 0.3042, 0.2905, 0.6913], ["O", 0.1804, 0.8295, 0.9631], ["O", 0.5815, 0.3283, 0.8463], ["Al", 0.1231, 0.5617, 0.8316], ["O", 0.6354, 0.668, 0.9028], ["Mg", 0.0085, 0.2456, 0.7919], ["O", 0.1137, 0.4833, 0.8661], ["N", 0.3603, 0.9819, 0.6774], ["N", 0.1521, 0.335, 0.9586], ["N", 0.5517, 0.8638, 0.7997], ["Mg", 0.5568, 0.6877, 0.6428], ["O", 0.7903, 0.2311, 0.8614], ["O", 0.402, 0.7978, 0.7139], ["O", 0.9449, 0.8428, 0.8157], ["Mg", 0.5747, 0.2173, 0.7698], ["O", 0.1234, 0.7195, 0.8404], ["N", 0.8236, 0.1477, 0.9587], ["O", 0.4767, 0.4882, 0.621], ["Al", 0.3801, 0.8284, 0.678], ["O", 0.4868, 0.6751, 0.8575], ["Al", 0.2505, 0.6978, 0.7333], ["Mg", 0.5511, 0.1199, 0.6925], ["O", 0.7298, 0.5266, 0.7181], ["N", 0.6462, 0.1812, 0.7308], ["Al", 0.3576, 0.5118, 0.7342], ["O", 0.9935, 0.4244, 0.8087], ["O", 0.296, 0.3769, 0.8501], ["Al", 0.6813, 0.1844, 0.633], ["O", 0.6792, 0.6298, 0.665], ["O", 0.1941, 0.8317, 0.621], ["Mg", 0.9977, 0.3391, 0.6317], ["N", 0.2619, 0.7627, 0.7688], ["O", 0.1434, 0.6563, 0.9156], ["Mg", 0.3215, 0.0075, 0.9486], ["Mg", 0.3769, 0.2658, 0.8271], ["Al", 0.711, 0.9673, 0.6553], ["N", 0.4699, 0.5106, 0.9605], ["O", 0.3428, 0.3437, 0.7335], ["N", 0.4727, 0.8105, 0.906], ["O", 0.1367, 0.7678, 0.721], ["O", 0.6263, 0.4468, 0.9258], ["Al", 0.1626, 0.8437, 0.7569], ["Mg", 0.2147, 0.9756, 0.7044], ["O", 0.8379, 0.6268, 0.9586], ["O", 0.9736, 0.3341, 0.9119], ["Al", 0.6201, 0.185, 0.8433], ["O", 0.8293, 0.1839, 0.6171], ["N", 0.6765, 0.3432, 0.6241], ["Al", 0.0445, 0.0105, 0.8314], ["O", 0.9262, 0.9076, 0.7241], ["Mg", 0.036, 0.6683, 0.9467], ["Al", 0.9831, 0.3203, 0.9486], ["Al", 0.9615, 0.0303, 0.6972], ["O", 0.2898, 0.5961, 0.8165], ["Al", 0.7762, 0.4575, 0.9408], ["Al", 0.3762, 0.7222, 0.7879], ["Mg", 0.553, 0.8694, 0.8438], ["Mg", 0.6368, 0.801, 0.7683], ["O", 0.6619, 0.8945, 0.7321], ["N", 0.21, 0.523, 0.7213], ["Al", 0.7539, 0.3797, 0.7292], ["N", 0.7215, 0.1426, 0.6678], ["O", 0.6706, 0.3031, 0.9621], ["Al", 0.1924, 0.4966, 0.684], ["Mg", 0.475, 0.3389, 0.9484], ["Al", 0.1873, 0.3716, 0.878], ["Al", 0.8248, 0.3912, 0.7981], ["Al", 0.4752, 0.6599, 0.8942], ["Al", 0.3136, 0.4979, 0.9454], ["O", 0.8955, 0.1417, 0.712], ["Al", 0.6842, 0.0459, 0.7946], ["O", 0.7131, 0.8323, 0.9617], ["O", 0.3389, 0.9399, 0.914], ["N", 0.68, 0.2029, 0.8064], ["O", 0.4978, 0.3482, 0.681], ["O", 0.0049, 0.0303, 0.9628], ["Mg", 0.968, 0.0365, 0.7553], ["O", 0.5203, 0.5031, 0.8176], ["N", 0.849, 0.4703, 0.9028], ["Mg", 0.5023, 0.3388, 0.6395], ["O", 0.3116, 0.4918, 0.9059], ["O", 0.0095, 0.5236, 0.6215], ["O", 0.431, 0.6089, 0.7665], ["O", 0.3108, 0.6547, 0.9569], ["N", 0.8263, 0.0893, 0.7707], ["Mg", 0.6553, 0.647, 0.9429], ["Mg", 0.8571, 0.7849, 0.6522], ["O", 0.175, 0.1543, 0.9135], ["Al", 0.3128, 0.4687, 0.6315], ["O", 0.498, 0.012, 0.9632], ["Mg", 0.2818, 0.9292, 0.8433], ["Mg", 0.8357, 0.7151, 0.7366], ["N", 0.546, 0.8251, 0.6703], ["Mg", 0.5328, 0.4963, 0.7766], ["O", 0.6462, 0.1412, 0.9121], ["N", 0.3161, 0.1695, 0.9626], ["Mg", 0.344, 0.0118, 0.637], ["O", 0.6934, 0.8625, 0.623], ["O", 0.5211, 0.6069, 0.7135], ["Mg", 0.6985, 0.5289, 0.8917], ["O", 0.862, 0.9565, 0.6671], ["Al", 0.6558, 0.1394, 0.9495], ["O", 0.3423, 0.1743, 0.622], ["Mg", 0.9612, 0.7431, 0.8491], ["Al", 0.6656, 0.5038, 0.8342], ["O", 0.7188, 0.6787, 0.7722], ["Al", 0.0303, 0.058, 0.8938], ["O", 0.0331, 0.3616, 0.6705], ["O", 0.3097, 0.4524, 0.668], ["O", 0.7462, 0.9611, 0.857], ["O", 0.3557, 0.6396, 0.6214], ["Mg", 0.8222, 0.5314, 0.6373], ["Al", 0.1656, 0.1724, 0.949], ["Al", 0.8417, 0.9891, 0.9468], ["O", 0.984, 0.7552, 0.7651], ["O", 0.2398, 0.0274, 0.7475], ["O", 0.2089, 0.6606, 0.6693], ["O", 0.1597, 0.3396, 0.6171], ["Al", 0.2826, 0.2023, 0.7587], ["O", 0.7617, 0.6363, 0.8582], ["O", 0.8089, 0.5417, 0.8114], ["Al", 0.7453, 0.0822, 0.7362], ["Al", 0.8769, 0.2624, 0.6891], ["Al", 0.319, 0.7714, 0.9266], ["O", 0.8872, 0.4123, 0.7058], ["O", 0.9978, 0.932, 0.8669], ["O", 0.9707, 0.6737, 0.6631]]}, "structure_after_r2scan": {"lattice_angstrom": [[9.567, 5.524, 0.0], [-9.567, 5.524, 0.0], [0.0, 0.0, 48.17]], "sites_fractional": [["Ga", 0.0044, 0.5075, 0.5821], ["Ga", 0.1726, 0.8331, 0.5834], ["Ga", 0.0041, 0.0016, 0.5751], ["Ga", 0.1662, 0.334, 0.5793], ["Ga", 0.3393, 0.6664, 0.584], ["Ga", 0.3382, 0.169, 0.5844], ["Ga", 0.5, 0.4993, 0.5822], ["Ga", 0.6719, 0.8387, 0.5857], ["Ga", 0.5057, 0.0062, 0.5831], ["Ga", 0.6712, 0.3404, 0.5854], ["Ga", 0.8362, 0.672, 0.5813], ["Ga", 0.8327, 0.1705, 0.58], ["N", 0.1745, 0.6695, 0.5693], ["N", 0.3357, 0.0015, 0.5698], ["N", 0.1715, 0.1683, 0.5686], ["N", 0.3354, 0.5004, 0.5681], ["N", 0.5052, 0.8369, 0.5709], ["N", 0.5029, 0.3352, 0.5695], ["N", 0.6658, 0.6705, 0.5699], ["N", 0.8358, 0.0018, 0.5691], ["N", 0.6675, 0.1726, 0.5683], ["N", 0.8368, 0.5046, 0.5691], ["N", 0.0082, 0.8369, 0.5684], ["N", 0.0006, 0.3379, 0.5682], ["Ga", 0.1682, 0.667, 0.5289], ["Ga", 0.3339, 0.0003, 0.5294], ["Ga", 0.1698, 0.1684, 0.5277], ["Ga", 0.3347, 0.5013, 0.5283], ["Ga", 0.5005, 0.8339, 0.5298], ["Ga", 0.5011, 0.3336, 0.5293], ["Ga", 0.6657, 0.6672, 0.5292], ["Ga", 0.8312, 0.9995, 0.528], ["Ga", 0.6654, 0.1679, 0.5286], ["Ga", 0.8329, 0.4991, 0.5289], ["Ga", 0.0015, 0.8318, 0.5277], ["Ga", 0.9998, 0.3347, 0.5281], ["N", 0.0, 0.5, 0.5153], ["N", 0.1667, 0.8333, 0.5153], ["N", 0.0, 0.0, 0.5153], ["N", 0.1667, 0.3333, 0.5153], ["N", 0.3333, 0.6667, 0.5153], ["N", 0.3333, 0.1667, 0.5153], ["N", 0.5, 0.5, 0.5153], ["N", 0.6667, 0.8333, 0.5153], ["N", 0.5, 0.0, 0.5153], ["N", 0.6667, 0.3333, 0.5153], ["N", 0.8333, 0.6667, 0.5153], ["N", 0.8333, 0.1667, 0.5153], ["Ga", 0.0, 0.5, 0.4746], ["Ga", 0.1667, 0.8333, 0.4746], ["Ga", 0.0, 0.0, 0.4746], ["Ga", 0.1667, 0.3333, 0.4746], ["Ga", 0.3333, 0.6667, 0.4746], ["Ga", 0.3333, 0.1667, 0.4746], ["Ga", 0.5, 0.5, 0.4746], ["Ga", 0.6667, 0.8333, 0.4746], ["Ga", 0.5, 0.0, 0.4746], ["Ga", 0.6667, 0.3333, 0.4746], ["Ga", 0.8333, 0.6667, 0.4746], ["Ga", 0.8333, 0.1667, 0.4746], ["N", 0.1667, 0.6667, 0.4613], ["N", 0.3333, 1.0, 0.4613], ["N", 0.1667, 0.1667, 0.4613], ["N", 0.3333, 0.5, 0.4613], ["N", 0.5, 0.8333, 0.4613], ["N", 0.5, 0.3333, 0.4613], ["N", 0.6667, 0.6667, 0.4613], ["N", 0.8333, 1.0, 0.4613], ["N", 0.6667, 0.1667, 0.4613], ["N", 0.8333, 0.5, 0.4613], ["N", 0.0, 0.8333, 0.4613], ["N", 1.0, 0.3333, 0.4613], ["Ga", 0.1667, 0.6667, 0.4207], ["Ga", 0.3333, 1.0, 0.4207], ["Ga", 0.1667, 0.1667, 0.4207], ["Ga", 0.3333, 0.5, 0.4207], ["Ga", 0.5, 0.8333, 0.4207], ["Ga", 0.5, 0.3333, 0.4207], ["Ga", 0.6667, 0.6667, 0.4207], ["Ga", 0.8333, 1.0, 0.4207], ["Ga", 0.6667, 0.1667, 0.4207], ["Ga", 0.8333, 0.5, 0.4207], ["Ga", 0.0, 0.8333, 0.4207], ["Ga", 1.0, 0.3333, 0.4207], ["N", 0.0, 0.5, 0.4074], ["N", 0.1667, 0.8333, 0.4074], ["N", 0.0, 0.0, 0.4074], ["N", 0.1667, 0.3333, 0.4074], ["N", 0.3333, 0.6667, 0.4074], ["N", 0.3333, 0.1667, 0.4074], ["N", 0.5, 0.5, 0.4074], ["N", 0.6667, 0.8333, 0.4074], ["N", 0.5, 0.0, 0.4074], ["N", 0.6667, 0.3333, 0.4074], ["N", 0.8333, 0.6667, 0.4074], ["N", 0.8333, 0.1667, 0.4074], ["Ga", 0.0, 0.5, 0.3668], ["Ga", 0.1667, 0.8333, 0.3668], ["Ga", 0.0, 0.0, 0.3668], ["Ga", 0.1667, 0.3333, 0.3668], ["Ga", 0.3333, 0.6667, 0.3668], ["Ga", 0.3333, 0.1667, 0.3668], ["Ga", 0.5, 0.5, 0.3668], ["Ga", 0.6667, 0.8333, 0.3668], ["Ga", 0.5, 0.0, 0.3668], ["Ga", 0.6667, 0.3333, 0.3668], ["Ga", 0.8333, 0.6667, 0.3668], ["Ga", 0.8333, 0.1667, 0.3668], ["N", 0.1667, 0.6667, 0.3535], ["N", 0.3333, 1.0, 0.3535], ["N", 0.1667, 0.1667, 0.3535], ["N", 0.3333, 0.5, 0.3535], ["N", 0.5, 0.8333, 0.3535], ["N", 0.5, 0.3333, 0.3535], ["N", 0.6667, 0.6667, 0.3535], ["N", 0.8333, 1.0, 0.3535], ["N", 0.6667, 0.1667, 0.3535], ["N", 0.8333, 0.5, 0.3535], ["N", 0.0, 0.8333, 0.3535], ["N", 1.0, 0.3333, 0.3535], ["H", 0.3333, 1.0, 0.3323], ["H", 0.1667, 0.1667, 0.3323], ["H", 0.3333, 0.5, 0.3323], ["H", 0.5, 0.8333, 0.3323], ["H", 0.6667, 0.6667, 0.3323], ["H", 0.6667, 0.1667, 0.3323], ["H", 0.8333, 0.5, 0.3323], ["H", 0.0, 0.8333, 0.3323], ["H", 1.0, 0.3333, 0.3323], ["Ga", 0.9934, 0.4935, 0.0009], ["Ga", 0.1667, 0.8333, 0.0009], ["Ga", 0.9998, 0.0009, 0.0015], ["Ga", 0.1642, 0.3336, 0.9996], ["Ga", 0.3284, 0.6655, 0.9972], ["Ga", 0.3299, 0.1674, 0.0009], ["Ga", 0.4907, 0.5018, 0.9989], ["Ga", 0.6677, 0.8288, 0.9994], ["Ga", 0.4958, 0.9966, 0.0016], ["Ga", 0.6642, 0.3274, 0.0021], ["Ga", 0.8314, 0.6611, 0.9989], ["Ga", 0.8293, 0.1587, 0.0], ["N", 0.1621, 0.662, 0.0127], ["N", 0.3314, 0.9992, 0.0145], ["N", 0.1635, 0.1682, 0.0146], ["N", 0.3257, 0.5014, 0.0137], ["N", 0.4979, 0.8281, 0.0118], ["N", 0.5006, 0.3358, 0.0132], ["N", 0.6663, 0.6624, 0.0127], ["N", 0.8304, 0.9959, 0.0141], ["N", 0.6654, 0.1621, 0.0142], ["N", 0.8301, 0.4967, 0.0137], ["N", 0.9961, 0.8301, 0.0125], ["N", 0.9944, 0.3283, 0.0132], ["Ga", 0.1669, 0.6658, 0.0535], ["Ga", 0.3332, 0.0003, 0.0544], ["Ga", 0.1665, 0.1676, 0.0543], ["Ga", 0.3321, 0.5004, 0.0537], ["Ga", 0.4995, 0.8316, 0.0532], ["Ga", 0.5, 0.3343, 0.0537], ["Ga", 0.6667, 0.6658, 0.0533], ["Ga", 0.8328, 0.9996, 0.0541], ["Ga", 0.667, 0.166, 0.0544], ["Ga", 0.8331, 0.5002, 0.0542], ["Ga", 0.9991, 0.8327, 0.0536], ["Ga", 0.9997, 0.3324, 0.0538], ["N", 0.0, 0.5, 0.0672], ["N", 0.1667, 0.8333, 0.0672], ["N", 0.0, 0.0, 0.0672], ["N", 0.1667, 0.3333, 0.0672], ["N", 0.3333, 0.6667, 0.0672], ["N", 0.3333, 0.1667, 0.0672], ["N", 0.5, 0.5, 0.0672], ["N", 0.6667, 0.8333, 0.0672], ["N", 0.5, 0.0, 0.0672], ["N", 0.6667, 0.3333, 0.0672], ["N", 0.8333, 0.6667, 0.0672], ["N", 0.8333, 0.1667, 0.0672], ["Ga", 0.0, 0.5, 0.1078], ["Ga", 0.1667, 0.8333, 0.1078], ["Ga", 0.0, 0.0, 0.1078], ["Ga", 0.1667, 0.3333, 0.1078], ["Ga", 0.3333, 0.6667, 0.1078], ["Ga", 0.3333, 0.1667, 0.1078], ["Ga", 0.5, 0.5, 0.1078], ["Ga", 0.6667, 0.8333, 0.1078], ["Ga", 0.5, 0.0, 0.1078], ["Ga", 0.6667, 0.3333, 0.1078], ["Ga", 0.8333, 0.6667, 0.1078], ["Ga", 0.8333, 0.1667, 0.1078], ["N", 0.1667, 0.6667, 0.1211], ["N", 0.3333, 1.0, 0.1211], ["N", 0.1667, 0.1667, 0.1211], ["N", 0.3333, 0.5, 0.1211], ["N", 0.5, 0.8333, 0.1211], ["N", 0.5, 0.3333, 0.1211], ["N", 0.6667, 0.6667, 0.1211], ["N", 0.8333, 1.0, 0.1211], ["N", 0.6667, 0.1667, 0.1211], ["N", 0.8333, 0.5, 0.1211], ["N", 0.0, 0.8333, 0.1211], ["N", 1.0, 0.3333, 0.1211], ["Ga", 0.1667, 0.6667, 0.1617], ["Ga", 0.3333, 1.0, 0.1617], ["Ga", 0.1667, 0.1667, 0.1617], ["Ga", 0.3333, 0.5, 0.1617], ["Ga", 0.5, 0.8333, 0.1617], ["Ga", 0.5, 0.3333, 0.1617], ["Ga", 0.6667, 0.6667, 0.1617], ["Ga", 0.8333, 1.0, 0.1617], ["Ga", 0.6667, 0.1667, 0.1617], ["Ga", 0.8333, 0.5, 0.1617], ["Ga", 0.0, 0.8333, 0.1617], ["Ga", 1.0, 0.3333, 0.1617], ["N", 0.0, 0.5, 0.175], ["N", 0.1667, 0.8333, 0.175], ["N", 0.0, 0.0, 0.175], ["N", 0.1667, 0.3333, 0.175], ["N", 0.3333, 0.6667, 0.175], ["N", 0.3333, 0.1667, 0.175], ["N", 0.5, 0.5, 0.175], ["N", 0.6667, 0.8333, 0.175], ["N", 0.5, 0.0, 0.175], ["N", 0.6667, 0.3333, 0.175], ["N", 0.8333, 0.6667, 0.175], ["N", 0.8333, 0.1667, 0.175], ["Ga", 0.0, 0.5, 0.2157], ["Ga", 0.1667, 0.8333, 0.2157], ["Ga", 0.0, 0.0, 0.2157], ["Ga", 0.1667, 0.3333, 0.2157], ["Ga", 0.3333, 0.6667, 0.2157], ["Ga", 0.3333, 0.1667, 0.2157], ["Ga", 0.5, 0.5, 0.2157], ["Ga", 0.6667, 0.8333, 0.2157], ["Ga", 0.5, 0.0, 0.2157], ["Ga", 0.6667, 0.3333, 0.2157], ["Ga", 0.8333, 0.6667, 0.2157], ["Ga", 0.8333, 0.1667, 0.2157], ["N", 0.1667, 0.6667, 0.229], ["N", 0.3333, 1.0, 0.229], ["N", 0.1667, 0.1667, 0.229], ["N", 0.3333, 0.5, 0.229], ["N", 0.5, 0.8333, 0.229], ["N", 0.5, 0.3333, 0.229], ["N", 0.6667, 0.6667, 0.229], ["N", 0.8333, 1.0, 0.229], ["N", 0.6667, 0.1667, 0.229], ["N", 0.8333, 0.5, 0.229], ["N", 0.0, 0.8333, 0.229], ["N", 1.0, 0.3333, 0.229], ["H", 0.3333, 1.0, 0.2501], ["H", 0.1667, 0.1667, 0.2501], ["H", 0.3333, 0.5, 0.2501], ["H", 0.5, 0.8333, 0.2501], ["H", 0.6667, 0.6667, 0.2501], ["H", 0.6667, 0.1667, 0.2501], ["H", 0.8333, 0.5, 0.2501], ["H", 0.0, 0.8333, 0.2501], ["H", 1.0, 0.3333, 0.2501], ["N", 0.4856, 0.0135, 0.8574], ["O", 0.1413, 0.1038, 0.6942], ["Al", 0.3968, 0.541, 0.8354], ["Al", 0.1018, 0.6699, 0.6423], ["Al", 0.5462, 0.779, 0.7077], ["O", 0.5246, 0.0352, 0.621], ["O", 0.129, 0.1824, 0.7741], ["Al", 0.6072, 0.5234, 0.6935], ["O", 0.7627, 0.4078, 0.766], ["Al", 0.8639, 0.7052, 0.7929], ["Mg", 0.7682, 0.8291, 0.8796], ["O", 0.4323, 0.2745, 0.7826], ["Mg", 0.9756, 0.6034, 0.6999], ["O", 0.8572, 0.7015, 0.6175], ["Al", 0.7998, 0.2863, 0.8969], ["O", 0.963, 0.4678, 0.9612], ["O", 0.9777, 0.1263, 0.8255], ["O", 0.8708, 0.967, 0.9124], ["O", 0.0302, 0.2013, 0.8763], ["Al", 0.8793, 0.1338, 0.8541], ["O", 0.2246, 0.0659, 0.8317], ["Al", 0.4924, 0.9799, 0.8951], ["Al", 0.0352, 0.5134, 0.8972], ["Mg", 0.3041, 0.2891, 0.6927], ["O", 0.1799, 0.8311, 0.9633], ["O", 0.581, 0.3287, 0.8475], ["Al", 0.1218, 0.5612, 0.8321], ["O", 0.6351, 0.6693, 0.9032], ["Mg", 0.0058, 0.2414, 0.7927], ["O", 0.1129, 0.484, 0.8667], ["N", 0.3562, 0.9775, 0.6785], ["N", 0.1518, 0.336, 0.959], ["N", 0.5455, 0.8625, 0.8002], ["Mg", 0.5417, 0.6834, 0.6439], ["O", 0.7911, 0.2342, 0.8619], ["O", 0.3936, 0.7885, 0.715], ["O", 0.9422, 0.8424, 0.8164], ["Mg", 0.5718, 0.2146, 0.7712], ["O", 0.1224, 0.7189, 0.8416], ["N", 0.8235, 0.1483, 0.959], ["O", 0.4715, 0.4784, 0.6212], ["Al", 0.3729, 0.822, 0.6792], ["O", 0.4864, 0.6758, 0.8583], ["Al", 0.239, 0.6843, 0.7337], ["Mg", 0.5472, 0.1126, 0.6941], ["O", 0.7427, 0.5321, 0.7167], ["N", 0.6427, 0.1767, 0.7324], ["Al", 0.3585, 0.5079, 0.7349], ["O", 0.9914, 0.4248, 0.8096], ["O", 0.2956, 0.3772, 0.8514], ["Al", 0.6803, 0.1867, 0.6338], ["O", 0.6803, 0.6265, 0.6637], ["O", 0.1908, 0.8227, 0.6216], ["Mg", 0.9958, 0.3341, 0.6323], ["N", 0.2504, 0.7494, 0.7692], ["O", 0.1447, 0.6588, 0.9159], ["Mg", 0.3213, 0.0087, 0.9486], ["Mg", 0.3751, 0.2643, 0.8285], ["Al", 0.7045, 0.9697, 0.6571], ["N", 0.4686, 0.5126, 0.961], ["O", 0.3469, 0.3409, 0.7349], ["N", 0.4752, 0.8134, 0.9069], ["O", 0.1267, 0.7577, 0.7215], ["O", 0.6271, 0.4499, 0.9268], ["Al", 0.1575, 0.8366, 0.7572], ["Mg", 0.2079, 0.9694, 0.7049], ["O", 0.839, 0.6282, 0.9592], ["O", 0.9734, 0.3369, 0.9125], ["Al", 0.6194, 0.1855, 0.8439], ["O", 0.8256, 0.1815, 0.6176], ["N", 0.6756, 0.3461, 0.6249], ["Al", 0.0434, 0.0101, 0.8319], ["O", 0.9225, 0.9062, 0.7246], ["Mg", 0.0363, 0.6694, 0.9466], ["Al", 0.983, 0.3218, 0.9489], ["Al", 0.9596, 0.0307, 0.6982], ["O", 0.2875, 0.5934, 0.8174], ["Al", 0.7766, 0.4593, 0.9412], ["Al", 0.3707, 0.7177, 0.7884], ["Mg", 0.5507, 0.8695, 0.8442], ["Mg", 0.6311, 0.7979, 0.7694], ["O", 0.6564, 0.8915, 0.7331], ["N", 0.2091, 0.5136, 0.7217], ["Al", 0.7511, 0.3732, 0.7304], ["N", 0.7176, 0.1434, 0.6686], ["O", 0.6733, 0.3051, 0.9625], ["Al", 0.1884, 0.4932, 0.6845], ["Mg", 0.4732, 0.3411, 0.9485], ["Al", 0.1854, 0.3721, 0.8788], ["Al", 0.8232, 0.3914, 0.7988], ["Al", 0.475, 0.662, 0.8948], ["Al", 0.3126, 0.4999, 0.9457], ["O", 0.8916, 0.139, 0.7129], ["Al", 0.6817, 0.0441, 0.7954], ["O", 0.7136, 0.8336, 0.9622], ["O", 0.3394, 0.9417, 0.9142], ["N", 0.6796, 0.2026, 0.8072], ["O", 0.499, 0.3499, 0.6816], ["O", 0.0048, 0.0319, 0.9632], ["Mg", 0.9657, 0.0293, 0.757], ["O", 0.5184, 0.502, 0.8187], ["N", 0.8503, 0.4738, 0.9036], ["Mg", 0.4935, 0.3279, 0.64], ["O", 0.3112, 0.4938, 0.9066], ["O", 0.0215, 0.5178, 0.6206], ["O", 0.4289, 0.6053, 0.7672], ["O", 0.3097, 0.6559, 0.9574], ["N", 0.824, 0.0845, 0.7718], ["Mg", 0.6541, 0.6489, 0.9432], ["Mg", 0.8321, 0.8027, 0.6467], ["O", 0.175, 0.1569, 0.9137], ["Al", 0.3087, 0.4617, 0.6318], ["O", 0.4983, 0.0147, 0.9635], ["Mg", 0.2809, 0.9286, 0.8447], ["Mg", 0.8298, 0.7156, 0.7377], ["N", 0.5427, 0.8244, 0.6715], ["Mg", 0.5285, 0.4924, 0.7779], ["O", 0.6474, 0.145, 0.9125], ["N", 0.3154, 0.1708, 0.9628], ["Mg", 0.3407, 0.0023, 0.6378], ["O", 0.6955, 0.8546, 0.6243], ["O", 0.524, 0.605, 0.7138], ["Mg", 0.698, 0.5295, 0.8924], ["O", 0.8593, 0.9649, 0.6678], ["Al", 0.6559, 0.1413, 0.9496], ["O", 0.3383, 0.1639, 0.6221], ["Mg", 0.9598, 0.7427, 0.8494], ["Al", 0.6642, 0.5031, 0.835], ["O", 0.7145, 0.6762, 0.7731], ["Al", 0.0295, 0.0593, 0.8941], ["O", 0.0305, 0.3551, 0.6711], ["O", 0.3077, 0.4496, 0.6682], ["O", 0.7444, 0.963, 0.8574], ["O", 0.3581, 0.6344, 0.6211], ["Mg", 0.7955, 0.5413, 0.6414], ["Al", 0.1648, 0.1736, 0.9491], ["Al", 0.8413, 0.99, 0.9471], ["O", 0.9798, 0.7567, 0.7657], ["O", 0.2366, 0.0219, 0.7483], ["O", 0.2129, 0.6562, 0.6688], ["O", 0.1569, 0.3321, 0.6173], ["Al", 0.2809, 0.1968, 0.7598], ["O", 0.7608, 0.6364, 0.8588], ["O", 0.8073, 0.5419, 0.8122], ["Al", 0.7433, 0.0788, 0.7374], ["Al", 0.8752, 0.2593, 0.69], ["Al", 0.3202, 0.7738, 0.9267], ["O", 0.8862, 0.4047, 0.7079], ["O", 0.9961, 0.9322, 0.8675], ["O", 0.9652, 0.6558, 0.6633]]}, "definitions": "The barrier for holes is the channel's valence edge less the insulator's, and that for electrons is the insulator's conduction edge less the channel's. By our own rule, the glass's valence edge passes over one filled level for every 20 anions, which in oxides usually puts it 0.2 to 0.7 eV under the highest, and with nitrogen can put it further. Its conduction edge passes over up to as many empty levels that are spread over fewer than ten atoms.", "run_times": ["r²SCAN and HSE06 on the channel's crystal (4 atoms): 11 s on 16 vCPUs (Intel Xeon).", "melt, quench and vibrations of the glass with PET-MAD, 6 runs (131 atoms): 2,327 to 3,266 s each on 4 vCPUs (AMD EPYC).", "r²SCAN relaxation of the glass in the DFT code, 6 runs (131 atoms): 96 to 586 s each on 16 vCPUs (AMD EPYC, Intel Xeon).", "levels of the glass in the DFT code, once with HSE06 and twice with dielectric-dependent PBE0, 6 runs (131 atoms): 287 to 531 s each on 16 vCPUs (AMD EPYC, Intel Xeon).", "melt and quench of the insulator on the channel with PET-MAD, 10 runs (318 atoms): 1,454 to 3,241 s each on 16 vCPUs (AMD EPYC, Intel Xeon).", "r²SCAN relaxation of the stack in the DFT code, 10 runs (408 atoms): 329 to 1,126 s each on 16 vCPUs (AMD EPYC, Intel Xeon)."]}